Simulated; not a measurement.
{"formula": "ZrRu2IrB", "space_group": "P4/mmm", "property": "Mössbauer parameters", "of": {"nucleus": "193Ir"}, "method": {"name": "r²SCAN", "program": "dft", "known_error": "These runs use's own PAW data, which differ from the ground state's."}, "notes": ["Spin–orbit coupling is left out, which can move the gradients at and beside Ir. In our tests it moved some heavy elements' by next to nothing, and Bi's in Bi₂Se₃ by over half."], "values": {"sites": {"Ir": {"isomer_shift_mm_per_s": 0.43, "quadrupole_splitting_mm_per_s": -2.65, "Vzz_1e21_V_per_m2": -17.2, "asymmetry": 0, "Vzz_axis": "along c (towards a neighbouring B)"}}}, "structure": {"cell": {"a": 4.125, "c": 4.08}, "sites": [["Zr", "1a", 0, 0, 0], ["Ru", "2e", 0, 0.5, 0.5], ["Ir", "1c", 0.5, 0.5, 0], ["B", "1d", 0.5, 0.5, 0.5]], "relaxed_in": "r²SCAN", "starting_structure": "a calculated one from the Alexandria database"}, "ground_state": {"method": "r²SCAN", "program": "dft", "energy_above_hull_meV_per_atom": 0, "magnetic_order": "none"}, "notes_on_the_results": {"notes": ["The parameters are for atoms at rest. Velocities are for the γ ray of 73 keV. The splitting has the sign of eQVzz, for the ground level's tabulated quadrupole moment Q of +751 mb (Stone, IAEA, INDC(NDS)-0833, 2021).", "By Löwdin's projections in the DFT code, Ir's d orbitals hold 7.87 electrons, and dxy + dx²−y² − (dxz + dyz)/2 − dz² is +0.33, with z along the axis of Vzz. These counts move charge from anions to cations, so they compare only between sites with like neighbours, and to about 0.03 electron. A positive imbalance makes Vzz more positive, but uneven p orbitals, which aren't counted, often outweigh it.", "The isomer shift is against Ir metal, from the density at the nucleus by a straight line that is fitted to the measured shifts of 7 sites. So few sites make the known error itself unsure, and five of them are complex ions, which we calculated in salts of our own choice."]}, "run_times": {"this_property": ["r²SCAN single point with electric field gradients (5 atoms, 5,488 k-points): 25 s on 4 vCPUs (Intel Xeon).", "r²SCAN single point with electric field gradients on a coarser k-mesh as a check (5 atoms, 2,662 k-points): 32 s on 4 vCPUs (Intel Xeon).", "r²SCAN single point (5 atoms, 1,296 k-points): 10 s on 4 vCPUs (AMD EPYC).", "Together these used 4.5 vCPU-minutes."]}}